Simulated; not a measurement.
{"formula": "MgCdTeSe", "space_group": "Cc", "property": "electronic permittivity and Born charges", "method": {"name": "HSE06 perturbation theory, with the ions held, on the structure from r²SCAN+rVV10", "program": "dft", "known_error": "In our tests of HSE06 on 19 crystals without moments, the electronic permittivity was typically 2% from the measured one, and at worst 35% too low."}, "notes": ["The indices and the reflectance, at normal incidence, hold well below the gap and above the vibrations, and the polarisability is by Clausius and Mossotti's relation. A single permittivity is a mean over directions, and the single index and the reflectance follow from the mean electronic permittivity. The principal indices are listed lowest first, and the birefringence is their spread.", "Tensors have x along a and y in the plane of a and b, and a Born tensor is that of the atom at its site's listed position, with a row for each direction of the field.", "The structure's stability wasn't tested in HSE06.", "The values leave out spin–orbit coupling.", "The remaining notes are on the crystal's structure and ground state.", "The gap in r²SCAN+rVV10 is typically 20 to 30% too narrow, by our tests.", "With spin–orbit coupling a gap in r²SCAN+rVV10 is usually too narrow, so it needn't be nearer the real one than the gap without."], "caution": "Some of these results are doubtful; see the notes after them.", "structure": {"cell": {"a": 8.828, "b": 8.826, "c": 7.632, "beta": 125.17}, "sites": [["Mg", "4a", 0, 0.1096, 0], ["Cd", "4a", 0.0245, 0.3659, 0.4991], ["Te", "4a", 0.3841, 0.1302, 0.2493], ["Se", "4a", 0.3933, 0.3793, 0.7497]], "relaxed_in": "r²SCAN+rVV10", "starting_structure": "a calculated one from the Open Quantum Materials Database"}, "values": {"electronic_permittivity": 5.52, "refractive_index": 2.35, "principal_refractive_indices": [2.347, 2.349, 2.353], "birefringence": 0.006, "reflectance_below_the_gap": 0.162, "electronic_polarisability_Å3_per_formula_unit": 17.4, "electronic_permittivity_tensor": [[5.51, 0, 0.01], [0, 5.52, 0], [0.01, 0, 5.53]], "born_charges_e": [{"site": "Mg", "mean": 1.94, "tensor": [[1.98, 0.18, 0.01], [-0.15, 1.98, 0], [0.01, -0.02, 1.88]]}, {"site": "Cd", "mean": 2.17, "tensor": [[2.14, 0.15, 0.02], [-0.16, 2.15, 0.01], [-0.02, 0, 2.21]]}, {"site": "Te", "mean": -1.9, "tensor": [[-1.93, -0.05, 0.01], [0.06, -1.93, -0.03], [0.03, 0, -1.84]]}, {"site": "Se", "mean": -2.21, "tensor": [[-2.19, -0.08, -0.04], [0.05, -2.2, 0.09], [-0.02, 0.04, -2.24]]}]}, "ground_state": {"method": "r²SCAN+rVV10", "program": "dft", "energy_above_hull_meV_per_atom": 74, "magnetic_order": "none"}, "notes_on_the_results": {"notes": ["Those differ slightly, which adds to the error of any difference between the runs, and can by itself fail a check.", "The field's first k-mesh was too coarse, so HSE06's response is from a finer one."]}, "run_times": {"this_property": ["HSE06 single point (8 atoms, 16 k-points): 14 s on 16 vCPUs (AMD EPYC).", "HSE06 DFPT permittivity and Born charges with their ground state (8 atoms, 16 k-points): 8.3 min on 16 vCPUs (AMD EPYC).", "r²SCAN DFPT permittivity and Born charges with their ground state (8 atoms, 16 k-points): 2.5 min on 4 vCPUs (Intel Xeon).", "r²SCAN DFPT permittivity and Born charges with their ground state (8 atoms, 75 k-points, 320-point k-mesh for the density and further k-points of its own for the field's response): 1.7 min on 16 vCPUs (AMD EPYC).", "HSE06 DFPT permittivity and Born charges with their ground state (8 atoms, 75 k-points, further k-points of its own for the field's response): 3.2 min on 32 vCPUs (AMD EPYC).", "Together these used 4.6 vCPU-hours."]}}